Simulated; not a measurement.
{"formula": "Zr4WC5", "space_group": "R-3m", "property": "Bader charges", "method": {"name": "r²SCAN, with Bader's analysis of the density", "program": "our DFT code", "known_error": "In our tests on over 100 crystals, our DFT code's and VASP's mean charges of an element differed by 0.01 e in the median, and by about 0.3 e at most, in perchlorates, where our DFT code's match a calculation with all the electrons."}, "notes": ["Sites are numbered by element in the order of the structure's list, and are given only where an element's atoms differ by 0.05 e or more.", "A Bader charge is not an oxidation state: in a salt it's usually smaller, and in an alloy it also counts how the atoms share the space.", "Our own script averages the atoms' charges, and gives any maximum of the density on a bond between two like atoms of a non-metal or metalloid to those atoms.", "Electrons between the atoms, as in an electride, count as an atom's unless the density has a maximum there.", "The values leave out spin–orbit coupling."], "values": {"mean_charges_e": {"Zr": 2.0, "W": 1.66, "C": -1.93}, "charges_of_unlike_sites_e": {"C1": -2.02, "C2": -2.03, "C3": -1.79}, "mean_basin_volumes_Å3": {"Zr": 11.3, "W": 12.3, "C": 13.4}}, "structure": {"cell": {"a": 3.274, "c": 40.129}, "sites": [["Zr", "6c", 0, 0, 0.2008], ["Zr", "6c", 0, 0, 0.3976], ["W", "3a", 0, 0, 0], ["C", "3b", 0, 0, 0.5], ["C", "6c", 0, 0, 0.098], ["C", "6c", 0, 0, 0.304]], "relaxed_in": "r²SCAN", "starting_structure": "a calculated one from the Materials Project"}, "ground_state": {"method": "r²SCAN", "program": "our DFT code", "energy_above_hull_meV_per_atom": 57, "magnetic_order": "none"}, "run_times": {"this_property": ["Our DFT code, r²SCAN single point with Bader charges (10 atoms, 675 k-points): 18 s on 4 vCPUs (AMD EPYC)."]}}